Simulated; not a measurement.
{"formula": "Fe(SCN)2", "space_group": "C2/m", "property": "electronic permittivity and Born charges", "method": {"name": "HSE06 perturbation theory, with the ions held, on the structure from r²SCAN+rVV10, in its magnetic order and averaged over that order's domains", "program": "dft", "known_error": "In our tests of HSE06 on 15 magnetic insulators, beside four in which it gave no value or didn't finish, the electronic permittivity was typically 6% from the measured one, and no crystal's mean error was much over 10%, except in two compounds of Eu, whose values were 20 and 51% too high, but no tested crystal was made of layers or chains."}, "notes": ["The indices and the reflectance, at normal incidence, hold well below the gap and above the vibrations, and the polarisability is by Clausius and Mossotti's relation. A single permittivity is a mean over directions, and the single index and the reflectance follow from the mean electronic permittivity. The principal indices are listed lowest first, and the birefringence is their spread.", "Tensors have x along a and y in the plane of a and b, and a Born tensor is that of the atom at its site's listed position, with a row for each direction of the field.", "The structure's stability wasn't tested in HSE06.", "The remaining notes are on the crystal's structure and ground state.", "Without a U, the gap in r²SCAN+rVV10 of a compound with moments on an open d shell can be several times too narrow.", "r²SCAN+rVV10 can choose the wrong magnetic order, or give one to a crystal that really has none."], "caution": "Some of these results are doubtful; see the notes after them.", "structure": {"cell": {"a": 10.538, "b": 3.7, "c": 6.096, "beta": 104.9}, "sites": [["Fe", "2a", 0, 0, 0], ["C", "4i", 0.2387, 0, 0.7837], ["N", "4i", 0.1373, 0, 0.8283], ["S", "4i", 0.3826, 0, 0.7266]], "relaxed_in": "r²SCAN+rVV10", "starting_structure": "a measured one from the Crystallography Open Database"}, "values": {"electronic_permittivity": 4.02, "refractive_index": 2.0, "principal_refractive_indices": [1.736, 1.832, 2.385], "birefringence": 0.649, "reflectance_below_the_gap": 0.112, "electronic_polarisability_Å3_per_formula_unit": 13.8, "electronic_permittivity_tensor": [[5.67, 0, -0.18], [0, 3.35, 0], [-0.18, 0, 3.03]], "born_charges_e": [{"site": "Fe", "mean": 2.31, "tensor": [[3.1, 0, 0.48], [0, 2.33, 0], [0.06, 0, 1.5]]}, {"site": "C", "mean": 1.04, "tensor": [[2.91, 0, -0.72], [0, 0.02, 0], [-0.14, 0, 0.17]]}, {"site": "N", "mean": -1.31, "tensor": [[-2.81, 0, 0.6], [0, -0.54, 0], [0.18, 0, -0.58]]}, {"site": "S", "mean": -0.88, "tensor": [[-1.65, 0, -0.12], [0, -0.65, 0], [-0.08, 0, -0.34]]}]}, "ground_state": {"method": "r²SCAN+rVV10", "program": "dft", "energy_above_hull_meV_per_atom": 365, "magnetic_order": "antiferromagnetic"}, "notes_on_the_results": {"notes": ["Light that passes straight through the layers has indices of 1.832 and 2.380, which differ by 0.548.", "Where the gap without exact exchange is narrow or closed, as it is here, HSE06's electronic permittivity can be far off.", "The remaining notes are on the crystal's structure and ground state.", "In its magnetic order, a distortion shifts atoms by up to 0.01 Å, which is averaged out in the structure that is given."]}, "run_times": {"this_property": ["HSE06 single point (14 atoms, 36 k-points, spin-polarised): 34 s on 16 vCPUs (AMD EPYC).", "HSE06 DFPT permittivity and Born charges with their ground state (14 atoms, 36 k-points, further k-points of its own for the field's response, spin-polarised): 2.9 min on 32 vCPUs (AMD EPYC).", "Together these used 1.7 vCPU-hours."]}}